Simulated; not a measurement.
{"formula": "La2HfVN5", "space_group": "Cmc2_1", "property": "refractive index and optical absorption", "method": {"name": "r²SCAN by independent particles, moved to HSE06's gap, without excitons, local fields, phonons or spin–orbit coupling", "program": "dft", "known_error": "In our tests on 54 crystals with direct gaps over 1.2 eV, it missed the refractive index measured below the gap by 3% on average, while Abbe numbers were about a quarter too high, and absorption near the edge was often only half the measured."}, "notes": ["r²SCAN misplaces the f levels of La, so the transitions from or to them are unreliable.", "The onsets share the error of HSE06's gap. In our tests on 150 semiconductors to which it gave 1 to 4 eV, HSE06 missed the measured gap by 0.3 eV on average, and was up to about 1 eV too narrow in ionic ones.", "The remaining notes are on the crystal's structure and ground state.", "The gap in r²SCAN is typically 20 to 30% too narrow, by our tests."], "caution": "Some of these results are doubtful; see the notes after them.", "values": {"refractive_index_at_long_wavelengths": 2.82, "electronic_permittivity": 7.98, "refractive_index_at_589_nm": 3.12, "refractive_index_at_589_nm_by_polarisation": {"along a": 3.24, "along b": 3.15, "along c": 2.97}, "birefringence_at_long_wavelengths": 0.171, "birefringence_at_589_nm": 0.276, "abbe_number": null, "onset_of_direct_absorption_at_1_per_μm_eV": 2.23, "onset_above_band_gap_eV": 0.46, "onset_of_direct_absorption_at_10_per_μm_eV": 2.91, "direct_absorption_at_589_nm_per_μm": 0.8, "efficiency_of_an_ideal_solar_cell_0.5_μm_thick_by_direct_absorption_percent": 16.4}, "structure": {"cell": {"a": 3.385, "b": 14.308, "c": 10.668}, "sites": [["La", "4a", 0, 0.1142, 0], ["La", "4a", 0, 0.136, 0.3448], ["Hf", "4a", 0, 0.2028, 0.6397], ["V", "4a", 0, 0.4494, 0.2416], ["N", "4a", 0, 0.0353, 0.6657], ["N", "4a", 0, 0.2929, 0.0132], ["N", "4a", 0, 0.3284, 0.2843], ["N", "4a", 0, 0.3432, 0.6653], ["N", "4a", 0, 0.4953, 0.8857]], "relaxed_in": "r²SCAN", "starting_structure": "a calculated one from the Alexandria database"}, "ground_state": {"method": "r²SCAN", "program": "dft", "energy_above_hull_meV_per_atom": 23, "magnetic_order": "none"}, "notes_on_the_results": {"notes": ["Every transition is moved up by 0.57 eV, which makes the least direct gap 1.92 eV, as in HSE06. The band gap in HSE06 is 1.78 eV, and without phonons nothing is absorbed between the two.", "The transition across r²SCAN's least direct gap, at Γ, is weak: its Kane energy 2|p|²/m is 0.33 eV, as a mean over polarisations (0.00 along a, 0.99 along b and 0.00 along c). The first transition at that point whose mean Kane energy is 1 eV or more lies 2.26 eV higher.", "Direct absorption that is under 1 per μm, but can still matter in a thick piece, begins at the least direct gap of 1.92 eV.", "Some polarisation reaches 1 per μm at 1.94 eV, and at 2.48 eV all of them do, a spread of 0.53 eV. By axis, it is first reached at 2.39 eV along a, 1.94 eV along b and 2.48 eV along c.", "Up to 9 eV, the mean ε₂, smoothed, has peaks of 8.3 at 4.3 eV and 8.2 at 6.5 eV.", "Light of 589 nm lies above the direct gap, so the index there is the real part of a complex one, which we haven't tested and which can change fast with the wavelength. The mean index rises by 0.3224 from 656 to 486 nm, for an Abbe number of 6.6, which doesn't count, since the crystal absorbs at or near those wavelengths.", "Sunlight (AM1.5G) offers 20.2 mA/cm² above the band gap of 1.78 eV, of which a film 500 nm thick on a mirror, with no reflection at its front, absorbs 12.1 by direct transitions. With only the radiative loss of a perfect absorber with that gap, a film's efficiency would be 16.4%."]}, "run_times": {"this_property": ["HSE06 single point with band energies (18 atoms, 81 k-points, bands at 7 k-points): 80 s on 16 vCPUs (AMD EPYC).", "r²SCAN single point with independent-particle optics, 2 runs (18 atoms, 80 k-points): 43 s (1 k-point for the optics, 92 empty bands) and 12 min (124 empty bands) on 4 vCPUs (AMD EPYC).", "Together these used 73 vCPU-minutes."]}}